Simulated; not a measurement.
{"formula": "SrMgSi", "space_group": "Pnma", "property": "Seebeck coefficient against doping and temperature", "of": {"carriers": "holes"}, "method": {"name": "Boltzmann equation at a constant relaxation time, on HSE06's bands with spin–orbit coupling, as our own script fitted them to its levels and r²SCAN's", "program": "The DFT code and BoltzTraP2 26.3.1", "known_error": "In our tests on 16 doped crystals with gaps under 1 eV in r²SCAN, it missed 66 measured coefficients by 20 μV/K in the median, and nine in ten by under 70. Our checks add no k-points between the lines that a note describes, so a value can occasionally be off by several times what they show, above all where many bands cross near an edge, as in a supercell."}, "notes": ["The undoped values hang on the gap, and the coefficient above all on the assumption that electrons and holes have the same relaxation time. At 300 K they hold only for a perfect crystal, since a real one's defects can outnumber so few carriers.", "Each mass is that of one parabolic band with as many holes and the same conductivity or Seebeck coefficient. Those are of the holes alone, and count the undoped crystal's own among them.", "The values without an axis are for grains of all orientations side by side.", "While one sign of carrier conducts, the coefficient depends on how the relaxation time changes with energy, and not on its length. The second set of values has scattering in proportion to the density of states, which in doped crystals missed measurements by more, nearly always falling short, and sometimes had the wrong sign.", "Doping only moves the Fermi level in the static crystal's bands, which is crude at 10²¹ per cm³. Phonon drag and polarons are left out, and whether the crystal can be so doped or so heated isn't calculated.", "The remaining notes are on the crystal's structure and ground state.", "A real form can lie above another if it is made at high pressure or temperature. DFT can also misrank two forms, as r²SCAN puts rutile above anatase, and hcp Co above bcc."], "caution": "Some of these results are doubtful; see the notes after them.", "values": {"net_doping_per_cm3": [1e+18, 1e+19, 1e+20, 1e+21], "seebeck_coefficient_microvolt_per_K": {"300 K": [430, 244, 113, 33], "600 K": [68, 344, 195, 66], "900 K": [-51, 116, 240, 94]}, "seebeck_coefficient_with_scattering_by_density_of_states_microvolt_per_K": {"300 K": [348, 163, 51, 11], "600 K": [-101, 234, 116, 24], "900 K": [-130, -22, 151, 40]}, "seebeck_coefficient_by_axis_microvolt_per_K": {"a": {"300 K": [405, 217, 85, 34], "600 K": [287, 325, 167, 61], "900 K": [98, 221, 221, 83]}, "b": {"300 K": [454, 272, 130, 34], "600 K": [-152, 335, 209, 71], "900 K": [-183, -27, 245, 104]}, "c": {"300 K": [451, 263, 127, 32], "600 K": [285, 376, 207, 64], "900 K": [120, 252, 252, 91]}}, "conductivity_over_relaxation_time_1e18_per_ohm_m_s": {"300 K": [0.066, 0.62, 5.1, 43], "600 K": [0.17, 0.54, 4.9, 41], "900 K": [1.0, 1.1, 4.7, 39]}, "conductivity_over_relaxation_time_by_axis_1e18_per_ohm_m_s": {"a": {"300 K": [0.096, 0.88, 5.4, 33], "600 K": [0.13, 0.59, 4.7, 32], "900 K": [0.65, 0.81, 4.2, 30]}, "b": {"300 K": [0.048, 0.46, 4.8, 47], "600 K": [0.25, 0.52, 4.9, 46], "900 K": [1.7, 1.5, 4.9, 44]}, "c": {"300 K": [0.054, 0.53, 5.0, 48], "600 K": [0.12, 0.53, 5.1, 46], "900 K": [0.71, 0.9, 5.0, 43]}}, "undoped_seebeck_coefficient_microvolt_per_K": {"300 K": -136, "600 K": -108, "900 K": -71}, "undoped_seebeck_coefficient_with_scattering_by_density_of_states_microvolt_per_K": {"300 K": -247, "600 K": -220, "900 K": -140}, "undoped_seebeck_coefficient_by_axis_microvolt_per_K": {"a": {"300 K": 417, "600 K": 162, "900 K": 79}, "b": {"300 K": -500, "600 K": -286, "900 K": -197}, "c": {"300 K": 207, "600 K": 130, "900 K": 99}}, "undoped_conductivity_over_relaxation_time_1e18_per_ohm_m_s": {"300 K": 0.0019, "600 K": 0.17, "900 K": 1.0}, "undoped_conductivity_over_relaxation_time_by_axis_1e18_per_ohm_m_s": {"a": {"300 K": 0.0015, "600 K": 0.11, "900 K": 0.64}, "b": {"300 K": 0.0033, "600 K": 0.3, "900 K": 1.7}, "c": {"300 K": 0.001, "600 K": 0.1, "900 K": 0.7}}, "undoped_carriers_of_each_sign_per_cm3": {"300 K": 1.2e+16, "600 K": 1.2e+18, "900 K": 8.6e+18}, "fermi_level_below_the_valence_band_top_eV": {"300 K": [-0.06, 0.0, 0.1, 0.34], "600 K": [-0.17, -0.07, 0.07, 0.33], "900 K": [-0.18, -0.15, 0.02, 0.31]}, "conductivity_mass_in_electron_masses": {"300 K": [0.43, 0.45, 0.56, 0.66], "600 K": [0.53, 0.54, 0.57, 0.68], "900 K": [0.59, 0.59, 0.61, 0.72]}, "seebeck_mass_in_electron_masses": {"300 K": [0.61, 0.64, 0.9, 1.1], "600 K": [0.86, 0.88, 0.99, 1.1], "900 K": [1.0, 1.0, 1.0, 1.1]}, "highest_power_factor_over_relaxation_time_1e10_W_per_m_K2_s": {"300 K": 7.6, "600 K": 23, "900 K": 39}, "doping_at_that_power_factor_per_cm3": {"300 K": 3e+20, "600 K": 3e+20, "900 K": 5e+20}, "seebeck_coefficient_at_that_power_factor_microvolt_per_K": {"300 K": 77, "600 K": 120, "900 K": 140}, "with_a_coefficient_of_at_least_100_microvolt_per_K": {"highest_power_factor_over_relaxation_time_1e10_W_per_m_K2_s": {"300 K": 7.0}, "doping_at_that_power_factor_per_cm3": {"300 K": 1e+20}, "seebeck_coefficient_at_that_power_factor_microvolt_per_K": {"300 K": 100}}, "gap_of_these_bands_eV": 0.35}, "structure": {"cell": {"a": 7.82, "b": 4.597, "c": 8.476}, "sites": [["Sr", "4c", 0.0139, 0.25, 0.1843], ["Mg", "4c", 0.1427, 0.25, 0.5646], ["Si", "4c", 0.2824, 0.25, 0.8923]], "relaxed_in": "r²SCAN", "starting_structure": "a calculated one from the Materials Project"}, "ground_state": {"method": "r²SCAN", "program": "dft", "energy_above_hull_meV_per_atom": 12, "magnetic_order": "none"}, "notes_on_the_results": {"notes": ["The bands are r²SCAN's, corrected by a fit to HSE06's own levels at 38 k-points. Near the edges the fit misses a point that is left out of it by about 8 meV, on average.", "The bands have a gap of 0.35 eV, against a gap of 0.24 eV in r²SCAN with spin–orbit coupling. HSE06 was made self-consistent on a thin k-mesh, which can widen a narrow gap by about 0.05 eV.", "Within 0.3 eV of their top, the valence bands have maxima at a point near k = (0, 0.06, 0) (2 valleys), at Γ (one valley, 0.05 eV lower) and at Γ (one valley, 0.15 eV lower). Here k is in the reciprocal axes of the conventional cell. Valleys with a barrier of under 15 meV between them count as one. Where two bands cross, the interpolation can make the crossing look like a valley.", "The sums count the calculated bands' states within 1.2 eV of the band edges, with BoltzTraP2's limit on the Fermi function's argument (fd._FD_XMAX) set to 60. For the second set, our script finds the mean squared velocity at each energy in bins of 0.005 meV, on up to eight randomly shifted k-meshes.", "BoltzTraP2 interpolated the bands from 567 k-points that symmetry leaves distinct, and misses further points near the edges by about 1 meV. The crystal's lattice planes lie up to 8.5 Å apart, so each k-point near a band edge was put on a line of 16 across the zone, at right angles to those planes. As a check, the sums were repeated with lines of half as many, and with a Fourier series that is smoother from one line to the next, each time with other random shifts. That changes the given tables of Seebeck coefficients and conductivities by 5% or less, with a coefficient's size taken as at least 86 μV/K and at most 500.", "The undoped crystal's own electrons and holes change the coefficient by 10 μV/K or more up to 10¹⁹ per cm³ at 600 K and up to 10¹⁹ at 900 K, and the second set's often at heavier doping and lower temperature too. Those values, of which some even have their sign reversed, hang on the gap, and on giving electrons and holes the same relaxation time.", "The highest power factor is sought among the dopings of 10¹⁷ to 10²¹ per cm³ that give the coefficient the carriers' own sign, and leave the Fermi level within 0.5 eV of the gap. At 300 K its coefficient is under 100 μV/K in size, so the carriers' own conduction of heat would leave a poor thermoelectric.", "The remaining notes are on the crystal's structure and ground state.", "The crystal lies 12 meV per atom above another structure of this formula, one built by analogy with a form of BaMgSi, in space group P4/nmm.", "In r²SCAN, a gap as narrow as this crystal's is often half the real one, or less."]}, "run_times": {"this_property": ["r²SCAN+SOC single point with band energies, 9 runs (12 atoms, 60 k-points): from 12 s (bands at 5 k-points) to 57 s (bands at 126 k-points) on 16 vCPUs, summing to 4.5 min.", "Gaussian-process model of a hybrid's correction to the bands, 3 runs: 1 s each on 4 vCPUs (AMD EPYC), summing to 3 s.", "HSE06+SOC single point with band energies, 2 runs (12 atoms, 18 k-points, light settings): 2.0 min (bands at 12 k-points) and 3.1 min (bands at 18 k-points) on 16 vCPUs (AMD EPYC).", "BoltzTraP2, band interpolation and Boltzmann transport, 3 runs (12 atoms, 10 bands): from 10 s (567 irreducible k-points) to 17 s (390 irreducible k-points) on 4 vCPUs (AMD EPYC), summing to 44 s.", "BoltzTraP2, band interpolation and search for valleys (12 atoms, 10 bands, 196 irreducible k-points): 6 s on 4 vCPUs (AMD EPYC).", "Together these used 2.6 vCPU-hours."]}}